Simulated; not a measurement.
{"property": "capture of carriers at a defect's level", "host": "β-Ga₂O₃", "formula": "Ga2O3", "space_group": "C2/m", "defect": "In on a site of Ga next to Ti on a site of Ga", "symbol": "In_Ga–Ti_Ga", "level": "(+1/0)", "lies_on": "site 2 of Ga's 2 kinds (6 O at a mean 2.00 Å in the crystal) and site 2 of Ga's 2 kinds (6 O at a mean 2.00 Å in the crystal)", "series": ["Capture at the levels of In_Ga–Ti_Ga in β-Ga₂O₃", "Capture at the (+1/0) level of In_Ga in β-Ga₂O₃, alone and with a neighbouring defect", "Capture at the (+1/0) level of Ti_Ga in β-Ga₂O₃, alone and with a neighbouring defect"], "method": "Every value is calculated by DFT, and not measured, in our plane-wave PAW DFT code. Each is under its method's name: the screened hybrid HSE06; DD-r²SCAN, which is r²SCAN with a share of 1/ε∞ = 0.265 of unscreened exact exchange; the middle-range hybrid HISS; or plain r²SCAN, whose gap is too narrow. The cell has 170 sites, on r²SCAN's lattice, with one mean-value k-point and smooth cutoffs centred on 510 eV (HSE06 and HISS) and 540 eV (DD-r²SCAN and r²SCAN). Each charge's start came from a search of many sites, shapes and spins in r²SCAN and HSE06, on an earlier build. HSE06 relaxed those starts. To find two states that a downhill path joins, one charge's structure is then given the other charge and relaxed. Each method relaxed both states at those spins, and followed each along the line through the minima, with closed shells kept unpolarised. Lower electronic states were searched for at both minima's structures, and not at the other points. The points take a looser SCF tolerance than the default, which moved a test's energy by under 0.2 meV. Where the carrier leaves its orbital on the defect, the difference of the two curves is extended as a straight line. Levels have Kumagai and Oba's correction (Phys. Rev. B 89, 195205), and count from that method's own band edges. The ions beyond the cell are added, as a second vibration that a point charge displaces, to the relaxation energies, Huang–Rhys factors, light, barriers and cross-sections. Cross-sections follow Alkauskas, Yan and Van de Walle (Phys. Rev. B 90, 075202), on each method's anharmonic curves. All take HSE06's electron–phonon coupling with the bands within 26 meV of the edge, uncorrected for the cell's charge, and a point charge's Sommerfeld factor at HSE06's harmonic mean mass. That analysis is by our own code. There is no spin–orbit coupling, dispersion term, vibrational entropy or narrowing of the gap by vibrations.", "lab_check": {"result": "This kind missed most of the marks that were set before it was compared with measurements. Only its levels passed. The figures are HSE06's, mostly for Si, Ge and GaN, and no gate oxide or silicon nitride was checked.", "levels": "Passed in HSE06 and DD-r²SCAN, and missed in the other two. 55 of 57 were found, and missed by 0.13 eV on average (10% of the gap), and by up to 0.67. DD-r²SCAN's missed by 0.13, HISS's by 0.18 and r²SCAN's by 0.28. Differences within a host missed by 0.14 eV, which is 90% of their mean size, though those over 0.2 eV had the right sign in 93% of pairs. The only three in oxides (Ga₂O₃ and ZnO) were all about 0.4 eV too shallow (34 to 71% of their depth). HSE06's gaps of GaN and AlN are 8% too narrow, and the other hybrids' 5 to 16% too wide. Oxides' gaps may be further off.", "relaxation_energies": "Missed. 20 were too large by 0.17 eV on average (53% of the measured mean), as an offset and not a factor, and the other hybrids' were larger still. In GaN about 0.07 eV of that comes from how the measured ones are defined. Changes within a host were good to 28%, and those over 0.1 eV had the right sign in 96% of pairs. Ten phonon energies were 37% too low, largely as they leave out the ions beyond the cell.", "light": "Missed. All 16 energies were too low, by 0.45 eV on average (17%; DD-r²SCAN's missed by 12% and HISS's by 11%) and by up to 1.3 in ZnO, though changes over 0.2 eV within a host all had the right sign. Ten widths in GaN were within 11% on average, but their order was unreliable.", "cross_sections": "Missed badly. 30 of 44 got a value. The 16 that release under three times their relaxation energy were off by a median factor of 10, and by up to 10⁵. The other 14 were off by a median factor of about 6,000, and by up to 10¹⁰ or more, nearly all too low, as were all 7 at attractive centres.", "barriers": "Missed. The cross-sections' own had a value for only 11, which missed by 0.02 eV on average, or as much as their size. Of the 16 classical barriers on the curves, 8 were under 0.1 eV, and the rest were 0.12 to 2.3 eV. So a high barrier or a small cross-section here doesn't show that the real capture is slow."}, "known_error": "A random sample, of 69 levels of 25 defects, was repeated in HSE06 in a cell about twice as large, at one k-point. In gaps over 2 eV the levels moved by 0.3% of the gap on average, the relaxation energies by 1.5% of their mean and the barriers by 5% of theirs. In narrower gaps those were 1.3%, 7% and 27%, the last mostly in a few cases. Cross-sections typically moved under twofold, but at worst by over 10⁵ (in Ge). By the later, fuller set of those repeats, about one in nine distances between the minima, and one in seven Huang–Rhys factors, moved by 10% or more. Searching 26 crossings in all coordinates changed their barriers by about 20% of their mean, and lowered 5 by over 0.1 eV. In a small cell, VASP's HSE06 repeated 172 sums of the two relaxation energies to 0.3% of their mean in the wider gaps, and to 0.5% in the narrower. In one more it ended in another electronic state, and was 55% higher. A barrier that rests on an extended curve is rough. Searching 61 defects again, with three times the random moves, found a lower state at 7 of their 183 stable charges (4%).", "definitions": "Q is the mass-weighted distance along the straight line from the higher charge's minimum (x = 0) to the lower's (x = 1). A charge's relaxation energy is its energy at the other's structure above its own minimum. Its phonon energy is from the cell's curvature along Q about that minimum, and its Huang–Rhys factor counts the phonons in its relaxation. A barrier on the curves is the least classical energy at which the two states meet, with the carrier at its band's edge. Tunnelling or a crossing off the line can make a real activation energy far lower, and a repulsive centre's field adds to it. Marcus's is (released − λ)²/4λ, for the mean relaxation energy λ, where the two are within twofold. A capture is inverted if it releases more than the final charge's relaxation energy. Light's energies are vertical ones, between the level and that band's edge. They're given where they lie in the gap and both charges keep the carrier on the defect, and don't show that it glows. A width is at half height, for a Gaussian. It takes one vibration along the line for all those in the cell, and so is narrower than they would give wherever soft and stiff ones both take part. A cross-section is for direct capture by many phonons alone, into one final structure, and is the coefficient over √(3kT/m), with the density-of-states mass. It leaves out capture through excited or hydrogen-like states, other vibrations, Auger capture and light, so a real one can be far larger. The carrier is taken to be in its band, though many oxides trap holes by themselves. A host's atom between the sites, with an empty site beside it, has sometimes just swung aside by about 1 Å, with its bonds whole. A small v is a vacancy.", "notes_with_values_in_HSE06_unless_they_name_another_method": ["In this host HSE06 traps a hole with no defect, about 0.24 eV from its band's edge. So a defect binds one only by as much as its level is deeper than that.", "Some of these results are doubtful; see the notes after them."], "band_gap_eV": {"HSE06": 4.21, "DD-r²SCAN": 5.54, "HISS": 5.39, "r²SCAN": 3.02}, "level_above_valence_band_eV": {"HSE06": 3.5, "DD-r²SCAN": 3.97, "HISS": 3.72, "r²SCAN": 2.96}, "distance_between_the_minima_u½Å": {"HSE06": 1.58, "DD-r²SCAN": 1.59, "HISS": 1.59, "r²SCAN": 1.53}, "longest_move_of_an_atom_Å": {"HSE06": 0.12, "DD-r²SCAN": 0.13, "HISS": 0.13, "r²SCAN": 0.11}, "part_of_each_relaxation_energy_from_ions_beyond_the_cell_eV": 0.3, "states": [{"charge": 1, "net_spin_μB": 0, "structure_in_HSE06": "One In lies on a 6-fold site of Ga, with 6 O at 2.07 to 2.22 Å. Those two atoms are 3.23 Å apart.", "relaxation_energy_eV": {"HSE06": 1.06, "DD-r²SCAN": 1.13, "HISS": 1.17, "r²SCAN": 0.95}, "phonon_energy_meV": {"HSE06": 53, "DD-r²SCAN": 55, "HISS": 56, "r²SCAN": 50}, "Huang_Rhys_factor": {"HSE06": 18.0, "DD-r²SCAN": 19.0, "HISS": 19.0, "r²SCAN": 17.0}}, {"charge": 0, "net_spin_μB": 1, "structure_in_HSE06": "One In lies on a 6-fold site of Ga, with 6 O at 2.07 to 2.21 Å. One Ti lies on a 6-fold site of Ga, with 6 O at 1.96 to 2.15 Å. Those two atoms are 3.18 Å apart.", "relaxation_is_a_rough_one_from_an_extended_curve_in": "r²SCAN", "relaxation_energy_eV": {"HSE06": 1.08, "DD-r²SCAN": 1.17, "HISS": 1.21, "r²SCAN": 0.78}, "phonon_energy_meV": {"HSE06": 50, "DD-r²SCAN": 52, "HISS": 53, "r²SCAN": 45}, "Huang_Rhys_factor": {"HSE06": 19.0, "DD-r²SCAN": 20.0, "HISS": 21.0, "r²SCAN": 14.0}}], "electron_capture": {"reaction": "In_Ga–Ti_Ga(+1) + e⁻ → In_Ga–Ti_Ga(0)", "centre": "attractive", "energy_released_eV": {"HSE06": 0.71, "DD-r²SCAN": 1.57, "HISS": 1.67, "r²SCAN": 0.06}, "barrier_rests_on_an_extended_curve_in": "r²SCAN", "barrier_on_the_curves_eV": {"HSE06": 0.03, "DD-r²SCAN": 0.03, "HISS": 0.04}, "Marcus's_barrier_eV": {"HSE06": 0.03, "DD-r²SCAN": 0.04, "HISS": 0.05, "r²SCAN": 0.18}, "emitted_light_eV": {"DD-r²SCAN": 0.4, "HISS": 0.46}, "absorbed_light_that_frees_the_carrier_eV": {"HSE06": 1.77, "DD-r²SCAN": 2.7, "HISS": 2.83, "r²SCAN": 1.01}, "doubts_on_the_cross_section": "An attractive centre often captures much faster through its hydrogen-like states.", "direct_multiphonon_cross_section_at_300_K_cm²": {"HSE06": 2e-15, "DD-r²SCAN": 3.1e-15, "HISS": 2.5e-15, "r²SCAN": 8.9e-18}, "its_range_among_the_hybrids_in_decades": 0.2, "in_HSE06": {"coupling_eV_per_u½Å": 0.018, "coupling_taken_at": "In_Ga–Ti_Ga(0)", "Sommerfeld_factor_at_300_K": 7.7, "coefficient_at_300_K_cm³_per_s": 4.5e-08, "cross_section_cm²": {"150 K": 3.7e-15, "450 K": 1.4e-15}, "its_activation_energy_near_300_K_eV": -0.02}}, "hole_capture": {"reaction": "In_Ga–Ti_Ga(0) + h⁺ → In_Ga–Ti_Ga(+1)", "centre": "neutral", "energy_released_eV": {"HSE06": 3.5, "DD-r²SCAN": 3.97, "HISS": 3.72, "r²SCAN": 2.96}, "Marcus's_barrier_eV": {"HSE06": 1.37, "DD-r²SCAN": 1.73, "HISS": 1.35, "r²SCAN": 1.27}, "emitted_light_eV": {"HSE06": 2.44, "DD-r²SCAN": 2.84, "HISS": 2.56, "r²SCAN": 2.01}, "its_width_at_0_K_eV": {"HSE06": 0.58, "DD-r²SCAN": 0.6, "HISS": 0.61, "r²SCAN": 0.55}, "absorbed_light_that_frees_the_carrier_eV": {"DD-r²SCAN": 5.15, "HISS": 4.93}, "doubts_on_the_cross_section": "In HSE06 the capture releases over three times its relaxation energy, where one vibration gives far too little, and other routes usually take over. The coupling along the line is very weak, as it is where symmetry forbids it, so other vibrations, or a band just past the edge, may carry the capture.", "direct_multiphonon_cross_section_at_300_K_cm²": {"HSE06": "under 1e-24", "DD-r²SCAN": "under 1e-24", "HISS": "under 1e-24", "r²SCAN": "under 1e-24"}, "in_HSE06": {"coupling_eV_per_u½Å": 0.0033, "coupling_taken_at": "In_Ga–Ti_Ga(+1)", "Sommerfeld_factor_at_300_K": 1.0}}, "agreement_between_methods": {"the_level_lies": {"in the gap's upper half": "HSE06, DD-r²SCAN, HISS and r²SCAN"}, "the_lower_barrier_on_the_curves_is": {"the electron's": "HSE06, DD-r²SCAN, HISS and r²SCAN"}, "the_electron's_capture_is": {"not inverted": "HSE06 and r²SCAN", "inverted": "DD-r²SCAN and HISS"}, "the_hole's_capture_is": {"inverted": "HSE06, DD-r²SCAN, HISS and r²SCAN"}, "range_of_λ_among_the_hybrids_as_percent_of_its_mean": 10}, "atoms_in_HSE06": {"orbital_that_takes_the_carrier": "By Löwdin's projections at x = 0.5 and one k-point, which can make like atoms differ, it has 86% on Ti1 (mostly d), and 0% on the half of the atoms that is furthest from the defect.", "bonds_and_near_distances_that_change_most_Å_from_+1_to_0": ["O2–Ti1 1.869 → 2.012", "O1–Ti1 1.864 → 2.004", "Ga2–O2 2.048 → 1.938", "Ga1–O1 2.031 → 1.928", "O11–Ga4 2.123 → 2.070", "Ga3–O2 1.875 → 1.826"], "columns": "atom | place at x = 0, in Å from the defect's middle | move to x = 1, in Å | moments at x = 0 and 1, in μB | Bader charges likewise", "nearest_atoms": ["In1 | -0.89 -0.77 -1.11 | 0.01 -0.01 0.01 | 0.00 0.00 | 2.01 2.01", "Ti1 | 0.89 0.77 1.11 | 0.01 0.00 -0.07 | 0.00 0.87 | 2.45 2.10", "O1 | 0.58 2.25 2.20 | -0.05 0.11 0.01 | 0.00 0.02 | -1.28 -1.34", "O2 | 0.56 -0.71 2.20 | -0.04 -0.11 0.01 | 0.00 0.02 | -1.28 -1.34", "O3 | 2.78 0.77 1.37 | 0.05 0.00 0.01 | 0.00 0.00 | -1.30 -1.34", "O4 | -1.00 0.84 0.42 | -0.04 0.01 -0.05 | 0.00 0.00 | -1.34 -1.36", "O5 | -2.93 -0.76 -1.44 | 0.00 -0.01 -0.01 | 0.00 0.00 | -1.33 -1.34", "O6 | -0.46 -2.43 -2.29 | -0.01 -0.01 -0.01 | 0.00 0.00 | -1.33 -1.33", "O7 | -0.48 0.90 -2.29 | 0.01 0.00 0.00 | 0.00 0.00 | -1.33 -1.33", "O8 | 1.14 -0.74 -0.32 | 0.00 -0.10 -0.02 | 0.00 0.01 | -1.35 -1.36", "O9 | 1.04 2.27 -0.37 | -0.01 0.10 -0.03 | 0.00 0.01 | -1.35 -1.36", "O10 | -0.99 -2.35 0.40 | -0.03 -0.04 -0.02 | 0.00 0.00 | -1.34 -1.34", "Ga1 | 0.88 3.84 0.98 | -0.01 -0.01 0.03 | 0.00 0.01 | 2.05 2.05", "Ga2 | 0.90 -2.35 1.01 | -0.01 0.02 0.04 | 0.00 0.01 | 2.05 2.05", "Ga3 | 0.99 -0.76 4.02 | -0.01 -0.01 -0.05 | 0.00 0.01 | 1.99 1.98", "O11 | -1.01 3.79 0.35 | -0.03 0.04 -0.02 | 0.00 0.00 | -1.34 -1.35", "Ga4 | -0.86 5.35 -1.08 | -0.01 -0.01 0.01 | 0.00 0.00 | 2.05 2.05"]}, "curves_in_HSE06": {"columns": "x | Q in u½Å | the cell's energy in eV above its own minimum, of In_Ga–Ti_Ga(+1) | of In_Ga–Ti_Ga(0). Brackets mark a point that the curve leaves out, as one charge's electrons are changing their state there or before it, and a dash one that wasn't obtained.", "points": ["-1.61 | -2.55 | 2.625 | –", "-1.22 | -1.92 | 1.421 | –", "-0.82 | -1.30 | 0.617 | –", "-0.42 | -0.66 | 0.152 | (1.250)", "0.00 | 0.00 | 0.000 | 0.784", "0.25 | 0.39 | 0.051 | 0.439", "0.50 | 0.79 | 0.200 | 0.193", "0.75 | 1.18 | 0.440 | 0.048", "1.00 | 1.58 | 0.767 | 0.000", "1.43 | 2.25 | 1.514 | 0.135", "1.90 | 3.00 | 2.606 | 0.594", "2.39 | 3.78 | 4.011 | 1.395", "2.91 | 4.60 | 5.788 | 2.597"]}, "host_crystal": {"primitive_cell_Å": ["0.0000 3.0398 0.0000", "-1.3888 0.0000 5.6410", "6.1283 -1.5199 0.0022"], "supercell_matrix": [[-2, -2, -1], [-4, 1, 0], [1, -1, -2]], "nearest_image_Å": 12.6, "means_over_directions_in_r²SCAN": {"optical_permittivity": 3.78, "static_permittivity": 11.0, "mean_longitudinal_optical_phonon_meV": 80}, "masses_of_one_band_and_valley_in_HSE06": {"electron": {"density_of_states": 0.27, "harmonic_mean": 0.27}, "hole": {"density_of_states": 3.7, "harmonic_mean": 3.6}}}, "notes_on_the_results": {"notes_with_values_in_HSE06_unless_they_name_another_method": ["This In_Ga–Ti_Ga(+1) lies 0.04 eV above the lowest that was found at that charge. The level between the two charges' lowest states is at 3.53 eV from the valence band's edge."]}, "run_times": ["HSE06 relaxation and search for lower electronic states in our DFT code, 3 runs (170 atoms): 22 to 37 s each on one H100.", "HSE06 in our DFT code: both charges' relaxations, the points of both curves, and the searches for lower electronic states (170 atoms): 207 s on one H100.", "HSE06 relaxation of the perfect supercell, and band edges in the primitive cell, in our DFT code (170 atoms): 19 s on one H200.", "HSE06 electron–phonon couplings with the band edges in our DFT code (170 atoms): 191 s on one H100.", "DD-r²SCAN in our DFT code: both charges' relaxations, the points of both curves, and the searches for lower electronic states (170 atoms): 275 s on one H100.", "DD-r²SCAN relaxation of the perfect supercell, and band edges in the primitive cell, in our DFT code (170 atoms): 17 s on one H200.", "HISS in our DFT code: both charges' relaxations, the points of both curves, and the searches for lower electronic states (170 atoms): 307 s on one H100.", "HISS relaxation of the perfect supercell, and band edges in the primitive cell, in our DFT code (170 atoms): 51 s on one H200.", "r²SCAN in our DFT code: both charges' relaxations, the points of both curves, and the searches for lower electronic states (170 atoms): 816 s on 32 vCPUs (Intel Xeon 6975P-C).", "r²SCAN relaxation of the perfect supercell, and band edges in the primitive cell, in our DFT code (170 atoms): 20 s on 32 vCPUs (AMD EPYC)."]}